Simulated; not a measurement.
{"formula": "Ba6S5F", "space_group": "C2/m", "property": "Bader charges", "method": {"name": "r²SCAN+rVV10, with Bader's analysis of the density", "program": "our DFT code", "known_error": "In our tests on over 100 crystals, our DFT code's and VASP's mean charges of an element differed by 0.01 e in the median, and by about 0.3 e at most, in perchlorates, where our DFT code's match a calculation with all the electrons."}, "notes": ["A Bader charge is not an oxidation state: in a salt it's usually smaller, and in an alloy it also counts how the atoms share the space.", "Our own script averages the atoms' charges, and gives any maximum of the density on a bond between two like atoms of a non-metal or metalloid to those atoms.", "Electrons between the atoms, as in an electride, count as an atom's unless the density has a maximum there."], "values": {"mean_charges_e": {"Ba": 1.4, "S": -1.5, "F": -0.9}, "mean_basin_volumes_Å3": {"Ba": 28.4, "S": 35.8, "F": 20.3}}, "structure": {"cell": {"a": 7.675, "b": 13.299, "c": 7.686, "beta": 109.51}, "sites": [["Ba", "4i", 0.2539, 0, 0.7484], ["Ba", "8j", 0.2469, 0.3356, 0.7478], ["S", "2a", 0, 0, 0], ["S", "4g", 0, 0.3308, 0], ["S", "4h", 0, 0.1663, 0.5], ["F", "2d", 0, 0.5, 0.5]], "relaxed_in": "r²SCAN+rVV10", "starting_structure": "a calculated one from the Alexandria database"}, "ground_state": {"method": "r²SCAN+rVV10", "program": "our DFT code", "energy_above_hull_meV_per_atom": 53, "magnetic_order": "none"}, "notes_on_the_results": {"notes": ["The remaining notes are on the crystal's structure and ground state.", "The ground state's Fermi level lies about 0.6 eV above a gap of about 2.5 eV, with 1 electron between them for every 12 atoms."]}, "run_times": {"this_property": ["Our DFT code, r²SCAN+rVV10 single point with Bader charges (12 atoms, 294 k-points): 18 s on 16 vCPUs (AMD EPYC)."]}}